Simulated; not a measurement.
{"formula": "Zr2ZnAs", "space_group": "P2_1/m", "property": "Bader charges", "method": {"name": "r²SCAN, with Bader's analysis of the density", "program": "our DFT code", "known_error": "In our tests on over 100 crystals, our DFT code's and VASP's mean charges of an element differed by 0.01 e in the median, and by about 0.3 e at most, in perchlorates, where our DFT code's match a calculation with all the electrons."}, "notes": ["A Bader charge is not an oxidation state: in a salt it's usually smaller, and in an alloy it also counts how the atoms share the space.", "Our own script averages the atoms' charges, and gives any maximum of the density on a bond between two like atoms of a non-metal or metalloid to those atoms.", "Electrons between the atoms, as in an electride, count as an atom's unless the density has a maximum there."], "structure": {"cell": {"a": 5.405, "b": 3.806, "c": 7.711, "beta": 110.53}, "sites": [["Zr", "2e", 0.2093, 0.25, 0.4321], ["Zr", "2e", 0.2172, 0.25, 0.9246], ["Zn", "2e", 0.6788, 0.25, 0.7939], ["As", "2e", 0.6572, 0.25, 0.2917]], "relaxed_in": "r²SCAN", "starting_structure": "a calculated one from the Alexandria database"}, "values": {"mean_charges_e": {"Zr": 1.34, "Zn": -1.04, "As": -1.63}, "mean_basin_volumes_Å3": {"Zr": 16.0, "Zn": 19.1, "As": 23.1}}, "ground_state": {"method": "r²SCAN", "program": "our DFT code", "energy_above_hull_meV_per_atom": 39, "magnetic_order": "none"}, "run_times": {"this_property": ["Our DFT code, r²SCAN single point with Bader charges (8 atoms, 630 k-points): 15 s on 16 vCPUs (AMD EPYC)."]}}